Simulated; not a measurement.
{"formula": "In2SnMoO8", "space_group": "Cmmm", "property": "spin–orbit splittings at the band edges", "method": {"name": "r²SCAN with spin–orbit coupling", "program": "dft", "known_error": "In our tests on 11 semiconductors with no atom heavier than tellurium, r²SCAN's split-off energies were typically 5% under the measured ones (in Carrier and Wei, arXiv:cond-mat/0403409), while its gaps are usually too narrow, and its spin splittings have had only one test against measurement (Sakano et al., arXiv:1205.3005)."}, "notes": ["The bands, and so the gap, were made self-consistent with spin–orbit coupling, with no atom moved.", "The crystal has an inversion, which with time reversal keeps every level twofold, so no band's spins are split.", "Coordinates of k are in the reciprocal axes of the conventional cell.", "The remaining notes are on the crystal's structure and ground state.", "The gap in r²SCAN is typically 20 to 30% too narrow, by our tests."], "values": {"r²SCAN_gap_without_the_coupling_eV": 1.27, "r²SCAN_gap_with_the_coupling_eV": 1.27, "valence_top_at": "Γ", "conduction_bottom_at": "zone-boundary point k = (0, 1, 0)", "valence_spin_splitting_meV": 0, "valence_spin_splitting_coefficient_α_eV_Å": 0, "conduction_spin_splitting_meV": 0, "conduction_spin_splitting_coefficient_α_eV_Å": 0}, "structure": {"cell": {"a": 6.675, "b": 6.934, "c": 6.384}, "sites": [["In", "4k", 0, 0, 0.2518], ["Sn", "2b", 0.5, 0, 0], ["Mo", "2c", 0.5, 0, 0.5], ["O", "4g", 0.2047, 0, 0], ["O", "4h", 0.2141, 0, 0.5], ["O", "8n", 0, 0.317, 0.2717]], "relaxed_in": "r²SCAN", "starting_structure": "a calculated one from the Alexandria database"}, "ground_state": {"method": "r²SCAN", "program": "dft", "energy_above_hull_meV_per_atom": 84, "magnetic_order": "none"}, "notes_on_the_results": {"notes": ["Without the coupling, neither edge is a threefold level that lies clear of the other bands, so no split-off energy is given."]}, "run_times": {"this_property": ["r²SCAN+SOC single point with band energies (12 atoms, 72 k-points, with a search for the band edges over many further k-points): 11 s on 16 vCPUs (AMD EPYC)."]}}